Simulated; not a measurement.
{"material": "amorphous Ge₁₂Sb₁₁Te₇₂Se₅", "family": "selector and phase-change alloys", "design": {"base": "Te", "second": "Se", "second_percent": 5, "third": "Sb", "third_percent": 11, "fourth": "Ge", "fourth_percent": 12}, "nominal_atomic_percent": {"Ge": 12.0, "Sb": 11.0, "Se": 5.0, "Te": 72.0}, "method": "A learned potential (a NEP) cooled 6 melts of about 100 atoms (starting temperature 1200 K) at 0.7 K/ps, under 0.3 GPa, and another, PET-MAD, annealed them. r²SCAN+rVV10 then relaxed each glass's atoms and volume at 0 K. The melts were cooled under a load, which was chosen to bring six trial glasses near their measured densities. So fast a quench leaves more disorder than a real glass has, and the composition may really crystallise or unmix. VASP then calculated the cells in r²SCAN+rVV10 at one k-point, without spin. A cell counts as relaxed if no force is over 0.15 eV/Å. A learned potential proposes how the ions follow a strain or a field, and directions in which it slides are pinned. That can leave one cell's modulus a fifth too high. The moduli are Voigt's averages, an upper bound. Neighbours are counted within 0.4 Å of the sum of their covalent radii but not across four-membered rings, and their means are over the atoms. The mean bond length averages each kind of bond's median. The formation energy is from the elements' crystals and molecules, whose runs had their own cutoff and k-meshes, with no correction. The electrons' responses are plain r²SCAN's. The spectrum is of independent electrons on a finer mesh, with the empty bands raised by HSE06's shift. Tauc's line is fitted where α is 100,000 to 400,000 per cm. The index is at 1550 nm, from that spectrum alone. The index leaves out the defects' absorption, below the Tauc gap or under 0.25 eV in r²SCAN. A nearly gapless cell's index can be a fifth from the others'.", "check_against_measurements": {"summary": "Against measurements on chalcogenide films and glasses, this method's mean error, and its root-mean-square error in a change, were: density 3% low and 4% (32 cases, and 1 with no value); Young's modulus 14% low and 20% (32 cases); index 7% high and 11% (18 cases); dielectric constant κ 4% high and 24% (8 cases, and 2 with no value); Tauc gap 22% low and 29% (27 cases). Over amorphous materials of all sorts, they were 1% high and 2% for 50 bond lengths, and 1% high and 13% for 53 coordination numbers. Between like materials the Tauc gap did no better than predicting no change. There were too few cases to judge dielectric constant κ. No formation energy or thermal conductivity was compared.", "properties": {"density": {"bar": "met", "least_change_taken_as_resolved": "10%"}, "Young's modulus": {"bar": "missed, with an error in a change of 20%, against a bar of 13% and 44% for predicting no change", "least_change_taken_as_resolved": "22%"}, "refractive index": {"bar": "missed, with an error in a change of 11%, against a bar of 3.5% and 22% for predicting no change", "least_change_taken_as_resolved": "13%"}, "mean bond length": {"bar": "missed, with an error in a change of 2.7% among films, against a bar of 2% and 22% for predicting no change", "least_change_taken_as_resolved": "4%"}, "mean coordination number": {"bar": "missed, with an error in a change of 13% (15% among films), against a bar of 10% and 69% for predicting no change", "least_change_taken_as_resolved": "17%"}}, "failed": {"Tauc gap, between like materials": "an error in a change of 29%, against a bar of 9% and 24% for predicting no change"}}, "remarks": ["Tauc's line is fitted to the cells' mean r²SCAN spectrum of independent electrons, raised by that much, where α is 100,000 to 400,000 cm⁻¹."], "density_g_per_cm3": {"mean": 5.615, "standard_error": 0.018, "cells": 6}, "youngs_modulus_gpa": {"mean": 20.793, "standard_error": 0.398, "cells": 6}, "refractive_index": {"mean": 4.672, "standard_error": 0.121, "cells": 4}, "tauc_gap_ev": {"mean": 0.552, "standard_error": 0.056, "cells": 4}, "mean_coordination": {"mean": 2.518, "standard_error": 0.029, "cells": 6}, "mean_bond_length_angstrom": {"mean": 2.771, "standard_error": 0.008, "cells": 6}, "formation_energy_ev_per_atom": {"mean": 0.047, "standard_error": 0.004, "cells": 6}, "reuss_lower_bound_on_youngs_modulus_gpa": 19.132, "neighbours": {"Ge": {"Ge": {"number": 0.083, "median_distance_angstrom": 2.581}, "Se": {"number": 0.569, "median_distance_angstrom": 2.406}, "Te": {"number": 3.083, "median_distance_angstrom": 2.649}}, "Sb": {"Se": {"number": 0.273, "median_distance_angstrom": 2.627}, "Te": {"number": 3.03, "median_distance_angstrom": 2.904}}, "Se": {"Ge": {"number": 1.367, "median_distance_angstrom": 2.406}, "Sb": {"number": 0.6, "median_distance_angstrom": 2.627}, "Te": {"number": 0.1, "median_distance_angstrom": 2.683}}, "Te": {"Ge": {"number": 0.515, "median_distance_angstrom": 2.649}, "Sb": {"number": 0.464, "median_distance_angstrom": 2.904}, "Te": {"number": 1.239, "median_distance_angstrom": 2.841}}}, "spectrum": {"note": "Near and below the gap it includes the defect states that so fast a quench leaves.", "photon_energy_ev": [0.1, 0.6, 1.1, 1.6, 2.1, 2.6, 3.1, 3.6], "epsilon_2": [0.0, 8.855, 9.699, 16.193, 19.298, 18.55, 16.206, 13.033]}, "notes_on_the_results": {"remarks": ["Cell 1 gave no response to a field. Its gap in r²SCAN is under 0.25 eV, which is too narrow for a finite field.", "Cell 2 gave no response to a field. Its gap in r²SCAN is under 0.25 eV, which is too narrow for a finite field.", "Cell 3 gave no response to a field. Its gap in r²SCAN is under 0.25 eV, which is too narrow for a finite field.", "Cell 4 gave no response to a field. Its gap in r²SCAN is under 0.25 eV, which is too narrow for a finite field.", "HSE06's highest filled and lowest empty levels at Γ, which may be a defect's, lie 0.24, 0.49, 0.51, 0.21 eV apart in the cells. It puts the six levels on each side of the gap 0.28 eV further apart, on average, than r²SCAN does.", "The cells' own indices are 4.718, 4.937, 4.343, 4.683, and those cells' mean density is 5.596 g/cm³.", "These cells' mean spectrum absorbs at the index's wavelength (α is about 60,000 cm⁻¹), so that figure is the real part."]}, "run_times": ["melt and quench on a learned NEP in LAMMPS, and an anneal on PET-MAD-S 1.6, 6 runs (97 to 102 atoms): 1,021 to 1,073 s each on 4 vCPUs (AMD EPYC).", "r²SCAN+rVV10 relaxation in VASP, 6 runs (97 to 102 atoms): 1,397 to 2,239 s each on 16 vCPUs (AMD EPYC, Intel Xeon).", "a step, with no result, 4 runs: 72 to 144 s each on 16 vCPUs (AMD EPYC, Intel Xeon).", "r²SCAN+rVV10 elastic constants in VASP, 6 runs (97 to 102 atoms): 937 to 1,621 s each on 16 vCPUs (AMD EPYC, Intel Xeon).", "HSE06 levels in VASP, 4 runs (97 to 102 atoms): 175 to 255 s each on 16 vCPUs (AMD EPYC, Intel Xeon).", "r²SCAN optical spectrum in VASP, 4 runs (97 to 102 atoms): 521 to 841 s each on 16 vCPUs (AMD EPYC)."]}